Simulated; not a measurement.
{"formula": "Ce2Rh2Tl", "space_group": "P4/mbm", "property": "magnetic ground state among collinear orders", "method": {"name": "r²SCAN", "program": "dft", "known_error": "On compounds of Ce, Yb and the actinides in our tests, it told rightly whether a magnet has a net moment or is an antiferromagnet in 29 of 41, and gave moments to 30 of 43 that have no magnetic order. Its competing phases and elements may have used any of our builds. Put on one zero, their energies agreed within 0.13 meV per atom in nine of ten, but about one magnetic run in fifty ended in another state."}, "notes": ["The moments are spins alone, and a site's is that within a sphere whose radius is about 0.4 of its atom's shortest bond.", "The values with spin–orbit coupling rest on a further run, with no atom moved and the spins started along c. All the others leave it out.", "r²SCAN leaves the 4f electron of trivalent Ce at the Fermi level, which can make an insulator a metal. A partly filled 4f shell has several states in r²SCAN, and a calculation can end in one that is up to 0.1 eV per atom above the lowest.", "The moment on Ce is the spin alone, without the orbital moment, which opposes the spin and is usually larger."], "caution": "Some of these results are doubtful; see the notes after them.", "values": {"magnetic_order": "antiferromagnetic", "kind_of_order_is_decided_in_this_method": false, "net_moment_μB_per_formula_unit": 0.0, "site_moments_μB": {"Ce": [0.3, -0.3]}, "with_spin_orbit": {"sizes_of_spin_moments_μB": {"Ce": 0.12}}, "without_it_on_the_same_k_points": {"sizes_of_spin_moments_μB": {"Ce": 0.27}}, "list_of_orders": [{"order": "the ground state's order (spins opposed in all of the Ce–Ce pairs at 3.75 Å and half at 4.04 Å)", "energy_meV_per_magnetic_atom": -0.1}, {"order": "parallel spins", "energy_meV_per_magnetic_atom": 0}, {"order": "spins opposed in none of the Ce–Ce pairs at 3.75 Å and half at 4.04 Å (0.2 μB on Ce)", "energy_meV_per_magnetic_atom": 1.7}, {"order": "no moments", "energy_meV_per_magnetic_atom": 1.7}]}, "structure": {"cell": {"a": 7.706, "c": 3.664}, "sites": [["Ce", "4g", 0.1718, 0.6718, 0], ["Rh", "4h", 0.3655, 0.8655, 0.5], ["Tl", "2b", 0, 0, 0.5]], "relaxed_in": "r²SCAN", "starting_structure": "a calculated one from the Alexandria database"}, "ground_state": {"method": "r²SCAN", "program": "dft", "energy_above_hull_meV_per_atom": 0}, "notes_on_the_results": {"notes": ["By their coarse meshes of k-points, the list's energies can be several meV off.", "The magnetic order is undecided, since the lowest states are too close to rank with confidence. One of them has a net moment of 0.7 μB per formula unit, and the values are for another. Spins are parallel out to 3.66 Å, and opposed in all of the Ce–Ce pairs at 3.75 Å and in half at 4.04 Å. DFT often gives a metal weak moments that the real one lacks, so this one's may not be real.", "This is the lowest state found from 12 collinear starts. The list's distances and energies, per Ce, are from rougher runs with fewer k-points, on the structure relaxed from parallel spins. With the full k-points, and relaxed only where that promised a gain, this state lies 0.7 meV per Ce below parallel spins. Relaxing this order promised next to no gain, so its structure is the one to which the parallel start relaxed."]}}